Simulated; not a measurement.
{"step": "Cu(Me-amd)* → Cu(CH3NC(CH3)NCH2)* + H*", "covered_by": "C2H5*, 9 in the cell, or 6.2 a nm²", "abbreviations": {"Me-amd": "N,N'-dimethylacetamidinate, C4H9N2"}, "face": "θ-CuAl₂(001)", "about": "Part of a network of reactions for the thermal atomic layer deposition of CuAl2 on itself. The slab was cut from the crystal at rev-vdW-DF2's lattice (a = 6.044, c = 4.870 Å), and is 7.1 Å thick, with its lowest 55% of atoms held and Al outermost. In rev-vdW-DF2 it had the lowest surface energy of 29 endings of 9 low-index faces that aren't polar, each in its smallest cell, at chemical potentials midway between those of the film's equilibria with its two neighbouring solids. In rev-vdW-DF2's tests of this slab with Cl, CO and an adatom, a finer k-mesh than the energies' moved an energy of adsorption by up to 0.07 eV (5.8%), a wider cell (where the site was the same) by 0.02 eV (1.8%), and more held layers by 0.10 eV (8.0%), where the percentages are of those energies' mean size. The film is taken to be this form of the crystal, though it may grow in another, or be amorphous.", "method": "Plane-wave PAW DFT in our DFT code. rev-vdW-DF2 made the structures and vibrations, from starts that learned potentials proposed, and r²SCAN+rVV10, optB88-vdW and RPBE are single points on those structures. optB88-vdW is close kin to rev-vdW-DF2, so their agreement shows little. RPBE has no dispersion, so it binds large fragments too weakly, to the slab and to each other. A star marks what is adsorbed. Energies are electronic, with no zero-point energy unless they say so. PET-MAD ran with D3 dispersion. The slab is Al64Cu24, with its lowest 48 atoms held, in a cell of 1.46 nm² by 27.5 Å, with a dipole correction. Its k-mesh is 3×3 for structures and 3×3 for energies, which are extrapolated from a Gaussian smearing of 0.2 eV. Each energy had a search for lower electronic states. rev-vdW-DF2's also tested for a magnet, and the other methods have spin only where it found one. In a bond or a structure the slab's atoms are marked (s) and the layer's (l), and z is from the slab's highest atom under the layer alone. Atoms count as bonded within 1.22 times the sum of their covalent radii plus 0.1 Å, and hollows of different stacking aren't told apart. Wavenumbers are with the slab held still, so by the reduced mass the stretch of a bond to one of its atoms is too low, by up to about half where that atom is much the lighter. The layer is held still too, so the stretch of a heavy atom's bond to one of its light atoms can be several times too low. The layer's copies are spectators, and whatever the equation names is added to them. Every structure has that same count, which stay whole on the slab but are arranged anew, and its energy is taken against the layer alone, as its own search arranged it, which needn't be the lowest way. What is added can squeeze the spectators into the rest of a small cell, which can cost more than on a wide face at this coverage. Only a metal atom that is added, bare or in a complex, may bond to spectators, and not if one of its ligands is their like. Any other bond to one counts as another species, and so as another step. Whether such a layer would form, or last at a process's temperature, isn't tested here. Each reactant and product is at its lowest found, in a cell of its own with the whole layer. But Cu(Me-amd)* was sought by landing the free molecule, so a lower form may lie behind a barrier. A path may pass through such a form, and the values still count from the given one.", "the_layer_alone_in_rev-vdW-DF2": {"copies_by_their_bonds": {"C to 1 Al": 9}, "it_rebuilds_the_face": "It moves atoms of the slab by up to about 0.8 Å."}, "search": "The learned potential PET-MAD began 18 scans and 40 guesses with the bonds half made, tried tops in 112 further arrangements of the spectators, and refined the lowest. A further search put DFT's top on the clean face among the spectators. DFT tried only the lowest few paths, and a lower one may exist. Moves between sites, of the spectators too, are taken to be faster than the step.", "known_errors": ["Against 15 barriers of small molecules on Ru, Rh, Ir and NiAl, derived from measurements (three are those of functionals that match molecular beams, one of them RPBE), the mean absolute error was 0.41 eV (46% of the mean size) in rev-vdW-DF2, 0.50 (55%) in r²SCAN+rVV10, 0.35 (39%) in optB88-vdW and 0.16 (18%) in RPBE. On average rev-vdW-DF2 put the 7 from the gas 0.56 eV (77%) too low, the 5 splittings on the surface 0.29 eV (31%) too low and the 3 recombinations 0.28 eV (22%) too high. In rev-vdW-DF2, 29 differences between them of over 0.2 eV (0.87 on average) were 58% off, and 86% had the right sign. So rev-vdW-DF2 missed our pass mark (0.2 eV and 25%, with differences under 50% off and 85% right in sign). RPBE met it. Trends between faces are barely tested. No measured case had a halogen, a precursor or a large ligand, or was on Mo or a silicide.", "In all 26 whole reactions that were checked against tabulated enthalpies (of metal halides, carbonyls and RuO₄), all four methods put the way from the gaseous precursor to the film too far uphill, by a mean 1.6 to 1.9 eV a molecule (47% to 57% of the mean size). Their spread doesn't show this error, and how it's shared among the steps is unknown.", "That check is of clean faces. Among spectators only two values were checked, water's binding among O on Ru and CO's barrier to burning among O on Rh (with 0.44 of a layer, against the measured 0.5), and the mean absolute error was 0.18 eV (20% of the mean size) in rev-vdW-DF2, 0.33 (37%) in r²SCAN+rVV10, 0.18 (21%) in optB88-vdW and 0.27 (30%) in RPBE. These are too few for a pass.", "A lower arrangement may exist. A fragment that is no step's reactant has seldom had such a start.", "Of 161 random states and tops on covered faces, a search twice as long from another seed found one lower by over 0.1 eV for 29 (18%), by 1.12 eV at most, and only a higher one for 25. It found one for 1 of the 2 that had none.", "In 14 random cases with no spin in the narrower cells, VASP's r²SCAN+rVV10 gave the saddles' heights over their two ends within 0.008 eV of this program's on average (1.0% of their mean size), and 0.04 eV at worst."], "outcome": "The top is a saddle that was converged on DFT's forces, with a negative curvature along its mode. DFT relaxations from its two sides gave the structures before and after it. Those could stop at 0.05 eV/Å, so either may be a shelf and no true minimum.", "top_above_the_reactants_eV": {"covered": {"rev-vdW-DF2": 1.54, "r²SCAN+rVV10": 1.6, "optB88-vdW": 1.68, "RPBE": 1.7, "range": "0.16 eV, 10% of their mean size (0.14 eV without RPBE)"}, "clean": {"rev-vdW-DF2": 0.68, "r²SCAN+rVV10": 0.56, "optB88-vdW": 0.64, "RPBE": 1.3}}, "top_above_the_free_molecule_eV": {"covered": {"rev-vdW-DF2": -0.98, "r²SCAN+rVV10": -1.71, "optB88-vdW": -1.02, "RPBE": 1.83, "range": "3.54 eV, 256% of their mean size (0.73 eV without RPBE)", "signs": "differ, but only by RPBE's"}, "clean": {"rev-vdW-DF2": -3.74, "r²SCAN+rVV10": -4.27, "optB88-vdW": -3.85, "RPBE": -2.11}}, "rise_of_the_top_from_the_clean_face_eV": {"rev-vdW-DF2": 2.76, "r²SCAN+rVV10": 2.56, "optB88-vdW": 2.83, "RPBE": 3.94, "range": "1.38 eV, 46% of their mean size (0.27 eV without RPBE)", "signs": "agree"}, "entrance": "PET-MAD pressed the molecule through the layer onto the slab and lifted it off in several ways, and DFT relaxed only the highest point of the lowest one or two, with the height of its centre held and springs that keep its bonds from stretching far, which can raise it. A point whose layer then moved by over 0.8 Å is passed over, so the easiest way in may be lower. It lay 4.8 Å from the slab, and at -0.56 eV against the free molecule in rev-vdW-DF2. So no clear barrier over the gas was seen, but the potential may hide one further in. The layer moved by up to 0.4 Å in that relaxation, so a point further in may lie higher.", "rates": {"about": "By transition-state theory, at kT/h over the highest in free energy of the top and the two sides, with no tunnelling, diffusion or count of equivalent paths. Where two fragments meet, a constant is per site, and is to be multiplied by both coverages. The adsorbate's atoms vibrate harmonically on a rigid slab, with imaginary modes and those under 50 cm⁻¹ raised to that, which understates the entropy of what is loosely bound. They leave out the layer's own vibrations and the entropy of its arrangements. The products apart have no energy here, so no rise to them is counted.", "°C": [200, 300, 400], "forward": {"rev-vdW-DF2_zero_point_change_to_the_top_eV": -0.21, "rev-vdW-DF2_prefactor_over_the_top_at_300_°C_per_s": "2.9e+12", "log10_rate_constant_per_s": {"rev-vdW-DF2": [-1.8, 0.7, 2.5], "r²SCAN+rVV10": [-2.4, 0.2, 2.1], "optB88-vdW": [-3.3, -0.5, 1.5], "RPBE": [-3.4, -0.6, 1.4], "range": [1.6, 1.3, 1.1], "range_without_RPBE": [1.5, 1.2, 1.0]}}, "from_the_gas": {"about": "Of an ideal gas that is trapped at every collision, and then either leaves or takes this step, on 15 sites a nm². It assumes a free way to where the path begins, which may be a ready hole in the layer, so the real chance may be orders of magnitude lower.", "collisions_per_site_and_s_at_10_Pa": [6600.0, 6000.0, 5600.0], "log10_chance_per_collision_if_the_way_in_is_free": {"rev-vdW-DF2": [0.0, -0.1, -0.5], "r²SCAN+rVV10": [0.0, 0.0, 0.0], "optB88-vdW": [0.0, 0.0, -0.4], "RPBE": [-27.3, -23.9, -21.5], "range": [27.3, 23.9, 21.5], "range_without_RPBE": [0.0, 0.1, 0.5]}}}, "in_rev-vdW-DF2": {"apart": {"Cu(Me-amd)*": "Cu to 4 Al and 1 Cu; N to 1 Al"}, "along_the_path": {"before": {"eV_against_the_top_on_the_structures_mesh": -1.44, "parting_C2–H3_Å": 1.1, "bonded": "Cu to 4 Al and 1 Cu; N to 1 Al"}, "top": {"eV_against_the_top_on_the_structures_mesh": 0.0, "parting_C2–H3_Å": 1.55, "bonded": "Cu to 4 Al and 1 Cu; C to 1 Al; H to 1 Al and 1 Cu; N to 1 Al"}, "after": {"eV_against_the_top_on_the_structures_mesh": -0.91, "parting_C2–H3_Å": 2.76, "bonded": "Cu to 4 Al and 1 Cu; C to 1 Al; H to 1 Al and 1 Cu; N to 1 Al"}}, "at_the_top": {"bonds_to_the_slab_Å": {"Cu1–Cu(s)": [2.43], "Cu1–Al(s)": [2.47, 2.58, 2.61, 2.67], "C2–Al(s)": [2.18], "H3–Cu(s)": [1.75], "H3–Al(s)": [1.85], "N6–Al(s)": [1.98]}, "own_bonds_Å": {"C2–N6": 1.45, "N6–C7": 1.36, "C7–C8": 1.51, "Cu1–N12": 1.95, "C7–N12": 1.32, "N12–C13": 1.46}, "bader_charge_e": -1.61, "bader_charges_e": {"Cu1": -0.36, "C2": -0.13, "N6": -1.38, "C7": 1.01, "C8": 0.01, "N12": -1.12, "C13": 0.34}, "work_function_eV": {"the_layer_alone": 4.26, "with_it": 3.76}, "wavenumbers_cm-1": "1078i 91 114 116 137 146 164 173 202 232 274 305 332 384 397 467 543 560 640 696 773 848 978 996 1009 1048 1079 1115 1126 1146 1257 1348 1359 1391 1418 1434 1440 1448 1455 1516 2914 2950 2950 2966 2990 3005 3060 3105", "to_the_nearest_spectators_Å": ["H4–H(l) 1.73", "H5–H(l) 1.91", "H4–H(l) 1.98"], "structure_Å": "Cu1 0.00 0.00 0.76; C2 -3.64 1.97 1.35; H3 -3.72 2.83 0.07; H4 -3.98 2.91 1.82; H5 -4.22 1.16 1.82; N6 -2.21 1.75 1.42; C7 -1.72 1.24 2.57; C8 -2.36 1.61 3.89; H9 -1.60 2.06 4.55; H10 -2.76 0.73 4.41; H11 -3.17 2.33 3.75; N12 -0.65 0.46 2.53; C13 -0.06 0.06 3.81; H14 0.69 -0.70 3.65; H15 -0.82 -0.36 4.49; H16 0.42 0.92 4.31; Cu(s) -0.15 0.34 -1.64; Al(s) -2.17 -0.71 -0.63; Al(s) -1.12 2.17 -0.18; Al(s) 0.77 -1.86 -0.67; Al(s) 1.90 1.15 -0.57; Al(s) -4.10 1.16 -0.62; Cu(s) -3.14 3.45 -1.46; H(l) -2.67 4.03 1.98; H(l) -3.41 -0.57 1.81; H(l) -5.30 3.44 3.20"}}, "notes": ["In RPBE the reactant lies above the free molecule at this structure, so barriers and rates from that state mean little there."], "doubts": ["Some of these results are doubtful; see the notes after them."], "notes_on_the_results": {"doubts": ["Cu(Me-amd)*, with the layer, moves an atom of the slab by about 1.27 Å, so it doesn't simply lie on the face as that was cut.", "In rev-vdW-DF2 1 of 5 starts of Cu(Me-amd)* on the clean face didn't stay as they were. The lowest of those became Cu* + Me-amd*, 0.28 eV below the given state, which may be short-lived.", "The top, with the layer, moves an atom of the slab by about 1.11 Å, so it doesn't simply lie on the face as that was cut.", "The clean face's top moves an atom of the slab by 1.03 Å, so it doesn't simply lie on the face as that was cut."]}, "run_times": ["a search for a fragment's layers with the learned potential PET-MAD (200 atoms): 8,650 s on 16 vCPUs (AMD EPYC).", "anneals by molecular dynamics, and relaxations with a learned potential, and not DFT (151 atoms): 154 s on one shared H100.", "relaxations with a learned potential, and not DFT (151 atoms): 1 s on one shared H100.", "rev-vdW-DF2 relaxation of a slab in our DFT code, 5 runs (151 atoms): 136 to 334 s each on 16 vCPUs (AMD EPYC).", "rev-vdW-DF2 single point on a slab in our DFT code, with a search for lower electronic states, 4 runs (151 to 167 atoms): 100 to 675 s each on 16 vCPUs (AMD EPYC, Intel Xeon).", "a search for a fragment's poses with the learned potential PET-MAD (104 atoms): 930 s on 16 vCPUs (AMD EPYC).", "a search for a step's saddles with the learned potential PET-MAD, 3 runs (104 to 167 atoms): 2,199 to 7,183 s each on 16 vCPUs (AMD EPYC, Intel Xeon).", "a search for a fragment's poses among spectators with the learned potential PET-MAD (167 atoms): 4,951 s on 16 vCPUs (Intel Xeon).", "rev-vdW-DF2 search for a saddle and its ends in our DFT code, with the learned potential PET-MAD choosing the steps, 3 runs (167 atoms): 866 to 1,440 s each on 32 vCPUs (AMD EPYC).", "r²SCAN+rVV10 single point on a slab in our DFT code, with a search for lower electronic states, 2 runs (151 to 167 atoms): 181 to 469 s each on 16 vCPUs (AMD EPYC, Intel Xeon).", "optB88-vdW single point on a slab in our DFT code, with a search for lower electronic states, 2 runs (151 to 167 atoms): 59 to 114 s each on 16 vCPUs (AMD EPYC, Intel Xeon).", "RPBE single point on a slab in our DFT code, with a search for lower electronic states, 2 runs (151 to 167 atoms): 48 to 60 s each on 16 vCPUs (AMD EPYC).", "rev-vdW-DF2 force constants of an adsorbate by finite differences in our DFT code, 3 runs (167 atoms): 906 to 2,209 s each on 16 vCPUs (AMD EPYC, Intel Xeon)."]}